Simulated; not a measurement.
{"property": "core-level binding energies and their shifts (XPS)", "surface": "bare Ru(0001)", "species": "tBuOH (tert-butanol), adsorbed whole. Its O is bonded to 1 Ru of the surface.", "structure_from": "r²SCAN+rVV10 in our DFT code relaxed it, after a search with a learned potential. It's the lowest structure found in which the adsorbate stays whole, and its reactions, which may lead lower, weren't searched for. In that functional it lies at -1.10 eV from the clean slab and the free adsorbate.", "series": ["Core levels after adsorption of water and the alcohols, ROH, on bare Ru(0001), changing the group R", "Core levels after adsorption of tBuOH on the close-packed faces of bare metals, changing the metal", "Core levels after adsorption of tBuOH on the metals, nitrides and oxides that meet in selective deposition, changing the surface", "Core levels after adsorption of tBuOH on Ru(0001), changing how the surface is ended"], "slab": "The slab was cut from the bulk crystal, with 4 atomic layers. The lowest 2 are held at the bulk's places. Here its cell has 64 Ru, 4 C, O and 10 H in all, on 1.01 nm², which makes 0.99 of the added species per nm².", "definition": "A binding energy is the energy that takes one electron out of that atom's core shell, with the other electrons relaxed and the nuclei held, as in the main line of an X-ray photoelectron spectrum (XPS). It counts from the Fermi level. For a shift from a gas, the clean face's work function is added. A shift is this line less the other, so that a positive one is a higher binding energy. Its initial-state part is the change in the depth of the shell's Kohn–Sham level without a hole, and its final-state part is the rest, which is negative where the hole is better screened. Satellites, multiplets and vibrations are left out.", "method": "Plane-wave PAW DFT in VASP 6.6.1, in r²SCAN, RPBE and PBEsol, all on that one structure, with a cutoff of 450 eV, real-space projectors, Gaussian smearing of 0.15 eV, a shifted 3×3 mesh, and the Coulomb kernel cut off across the vacuum. The PAW files are Ru, C, O and H. Each energy is the difference of two self-consistent total energies, with and without the hole (ΔSCF). The hole is spherical and has no spin, and the rest of the core is frozen. The runs have no spin. The electron goes to the Fermi level. Our own classical correction, for a charge and its mirror image with the calculated dipole, takes out the repulsion of the hole's periodic images. Charges are Bader's, from critic2, and count the hole's own. They're only a rough guide to a shift, since a hole makes its atom's basin swell, and the border between two atoms of one element moves easily. So a species' gain of Bader electrons overstates what the hole draws from the slab, most of all where its atom is bonded to the surface. A bond here is a distance within about 0.4 Å of the sum of two covalent radii.", "scale": "The calculation gives only differences, so each functional is made to match one measured line of each element, which no shift depends on: O 1s at 539.9 eV in H2O gas (as given by Ozaki et al., 2016); C 1s at 290.84 eV in CH4 gas (as given by Wang and Chong, 2025); Ru 3d5/2 at 280 eV from the Fermi level in ruthenium (as given by the X-Ray Data Booklet).", "known_errors": "Our lab check was on faces of metals, clean and with atoms or small molecules. r²SCAN missed 19 measured shifts of the substrate's own top atoms by 0.07 eV on average, or 20% of their mean size (RPBE by 0.06 eV and PBEsol by 0.06 eV), and by 0.1 at most, and had the right sign in 15 of the 15 of 0.2 eV or more. It missed 34 binding energies by 0.20 eV on average, or 0.05% (RPBE by 0.26 eV and PBEsol by 0.27 eV), and by 0.7 at most. In a change of those from one species or surface to another it missed by 0.29 eV, or 23% of the changes' mean size. That met our own marks. It had no case like this one, with such a species on this sort of substrate, so these values' errors may be larger. On the molecules by which we chose the PAW files, r²SCAN's shifts differed on average from those of all-electron PySCF, whose whole core relaxes, by 0.03 eV for O (2%; 8 molecules; 0.05 eV in the final-state part alone), 0.05 eV for C (1%; 10 molecules; 0.03 eV in the final-state part alone) and 0.34 eV for Ru (5%; 3 molecules; 0.07 eV in the final-state part alone). In tests on Al, Cu or Ru, a line moved by 0.02 eV on average and 0.07 at most with the holes twice as far apart, at the same coverage (6 holes, in PBEsol); by 0.01 eV on average and 0.02 at most with a finer k-mesh (6 holes, in PBEsol); by 0.04 eV on average and 0.14 at most with a cutoff of 600 eV and exact projectors (6 holes, in r²SCAN). At the top of a tall species the holes' distance moved one by 0.11 eV. No thicker slab of a metal was tested. No shift of a surface species from a free molecule was checked against measurements, and such a one also has the error of the face's vacuum level. The lines are for this coverage, and include the field of the species in the other cells. In three PBEsol tests outside metals, a quarter of the coverage moved a line by 0.14 to 0.37 eV, or 14 to 27% of the species' change to the vacuum level. A line also depends on its structure: bonds 0.02 Å shorter moved one molecule's Hf 4f by 0.22 eV.", "substrate": {"about": "Its own lines are of a hole in a supercell of 96 atoms of the bulk crystal, at the slab's calculated lattice. The scales' crystals have lattices of their own, so even a pure metal's line can differ a little from the one that sets its scale.", "binding_energy_eV": {"Ru 3d5/2": {"r²SCAN": 279.99, "RPBE": 280.0, "PBEsol": 279.99}}, "clean_face's_work_function_eV": {"r²SCAN": 5.05, "RPBE": 4.87, "PBEsol": 5.17}, "work_function_with_the_species_in_r²SCAN_eV": 3.83}, "lines": [{"line": "O 1s", "atom": "O1", "which_is": "O in tBuOH, bonded to H and C, and to Ru of the surface", "atoms_like_it_with_itself": 1, "bond_lengths_ang": {"H": [0.97], "C": [1.47], "surface Ru": [2.24]}, "height_over_the_clean_face's_outermost_heavy_atom_ang": 2.3, "binding_energy_eV": {"r²SCAN": 532.75, "RPBE": 532.71, "PBEsol": 532.72}, "shifts": [{"from": "free tBuOH's O bonded to H and C", "eV": {"r²SCAN": -0.48, "RPBE": -0.65, "PBEsol": -0.45}, "initial-state_part_in_r²SCAN_eV": 2.59, "final-state_part_in_r²SCAN_eV": -3.07}], "in_r²SCAN": {"bader_charge_without_and_with_the_hole_e": [-1.18, -0.84], "species'_gain_of_bader_electrons_with_the_hole": 0.45, "correction_for_the_hole's_images_already_included_eV": -0.04}}, {"line": "C 1s", "atom": "C2", "which_is": "C in tBuOH, bonded to O and 3 C", "atoms_like_it_with_itself": 1, "bond_lengths_ang": {"O": [1.47], "C": [1.51, 1.52, 1.52]}, "height_over_the_clean_face's_outermost_heavy_atom_ang": 3.4, "binding_energy_eV": {"r²SCAN": 286.86, "RPBE": 286.78, "PBEsol": 286.78}, "shifts": [{"from": "free tBuOH's C bonded to O and 3 C", "eV": {"r²SCAN": -0.3, "RPBE": -0.48, "PBEsol": -0.35}, "initial-state_part_in_r²SCAN_eV": 1.8, "final-state_part_in_r²SCAN_eV": -2.1}], "in_r²SCAN": {"bader_charge_without_and_with_the_hole_e": [0.45, -0.62], "species'_gain_of_bader_electrons_with_the_hole": 0.41, "correction_for_the_hole's_images_already_included_eV": -0.11}}, {"line": "C 1s", "atom": "C3", "which_is": "C in tBuOH, bonded to 3 H and C", "atoms_like_it_with_itself": 3, "bond_lengths_ang": {"H": [1.09, 1.09, 1.1], "C": [1.51]}, "height_over_the_clean_face's_outermost_heavy_atom_ang": 3.2, "binding_energy_eV": {"r²SCAN": 284.61, "RPBE": 284.61, "PBEsol": 284.48}, "shifts": [{"from": "free tBuOH's C bonded to 3 H and C", "eV": {"r²SCAN": -0.82, "RPBE": -0.96, "PBEsol": -0.86}, "initial-state_part_in_r²SCAN_eV": 1.51, "final-state_part_in_r²SCAN_eV": -2.33}], "in_r²SCAN": {"bader_charge_without_and_with_the_hole_e": [-0.01, -1.11], "species'_gain_of_bader_electrons_with_the_hole": 0.35, "range_of_the_like_atoms'_initial-state_shifts_from_this_one_eV": [-0.02, 0.09], "correction_for_the_hole's_images_already_included_eV": -0.09}}, {"line": "Ru 3d5/2", "atom": "Ru4", "which_is": "surface Ru bonded to 9 Ru, and to O of the species", "atoms_like_it_with_itself": 1, "bond_lengths_ang": {"Ru": "2.60 to 2.73", "species O": [2.24]}, "height_over_the_clean_face's_outermost_heavy_atom_ang": 0.0, "binding_energy_eV": {"r²SCAN": 279.81, "RPBE": 279.81, "PBEsol": 279.85}, "shifts": [{"from": "the substrate's own line", "eV": {"r²SCAN": -0.18, "RPBE": -0.19, "PBEsol": -0.15}, "initial-state_part_in_r²SCAN_eV": -0.13, "final-state_part_in_r²SCAN_eV": -0.05}], "in_r²SCAN": {"bader_charge_without_and_with_the_hole_e": [0.12, -0.17], "correction_for_the_hole's_images_already_included_eV": 0.0}}], "agreement_of_the_functionals": {"shifts_whose_sign_they_agree_on": 4, "shifts_whose_sign_they_disagree_on": 0, "their_mean_span": "0.14 eV, or 32% of the shifts' mean size"}, "clean_face's_top_atoms'_binding_energies_in_r²SCAN_eV": ["Ru bonded to 9 Ru, 0.0 Å deep: 279.65", "Ru bonded to 12 Ru, 2.0 Å deep: 280.16"], "structure": {"about": "In Å, with z along the outward normal. The atoms with lines are numbered, and the rest of the species and the slab's nearest atoms follow.", "cell_ang": [[10.788, 0.0, 0.0], [-5.394, 9.343, 0.0], [0.0, 0.0, 22.0]], "atoms": ["O1 0.00 0.00 0.00", "C2 0.01 0.94 1.14", "C3 -1.21 1.81 0.97", "Ru4 0.05 0.22 -2.23", "C -0.08 0.08 2.39", "C 1.29 1.75 1.11", "H -0.10 0.70 3.28", "H 0.78 -0.59 2.47", "H -0.99 -0.53 2.36", "H 2.18 1.11 1.12", "H 1.34 2.37 0.21", "H 1.34 2.42 1.97", "H -1.11 2.46 0.09", "H -2.12 1.21 0.86", "H -1.32 2.47 1.83", "H 0.70 -0.66 0.13", "Ru -1.32 2.56 -2.27", "Ru 1.41 2.57 -2.27", "Ru 1.40 0.99 -4.31", "Ru -1.30 0.99 -4.31", "Ru 0.05 -1.35 -4.31", "Ru 2.77 0.20 -2.27", "Ru -2.68 0.21 -2.28", "Ru -1.31 -2.15 -2.27", "Ru 1.41 -2.15 -2.28", "Ru 0.05 4.89 -2.27"]}, "run_times": ["the ground state of a slab in VASP, in PBEsol and then RPBE and then r²SCAN (79 atoms): 1,898 s on 16 vCPUs (AMD EPYC).", "a core hole of a slab in VASP, in PBEsol and then RPBE and then r²SCAN, 4 runs (79 atoms): 1,306 to 2,368 s each on 16 vCPUs (AMD EPYC, Intel Xeon)."]}